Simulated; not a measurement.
{"formula": "SnSb3As", "space_group": "Cc", "property": "band gap", "method": {"name": "HSE06, without phonons or spin–orbit coupling, but for the values that name the coupling", "program": "dft", "known_error": "In our tests on 27 semiconductors to which it gave under 1 eV, HSE06 missed the measured gap by 0.2 eV on average."}, "notes": ["HSE06's band edges were sought on its k-mesh, at points where the ground state's bands lie at or near their edges, and where its own levels pointed to a narrower gap. So a place that symmetry doesn't fix is usually taken from those bands, and is only rough.", "The change that spin–orbit coupling makes to the gap is from HSE06 made self-consistent with it.", "In our tests on 16 gaps under 4 eV, HSE06 with the coupling was 0.2 eV narrower than measured on average, and it can be 1 eV narrower in an ionic crystal.", "Coordinates of k are in the reciprocal axes of the conventional cell."], "values": {"band_gap_eV": 0.55, "gap_type": "indirect", "valence_top_at": "near k = (0.02, 0, −0.13)", "conduction_bottom_at": "zone-boundary point k = (1, 0, 0)", "least_direct_gap_eV": 0.85, "least_direct_gap_at": "zone-boundary point k = (1, 0, 0)", "band_gap_with_spin_orbit_eV": 0.5, "least_direct_gap_with_spin_orbit_eV": 0.82}, "structure": {"cell": {"a": 11.936, "b": 6.609, "c": 7.99, "beta": 100.74}, "sites": [["Sn", "4a", 0, 0.0798, 0], ["Sb", "4a", 0.0316, 0.3911, 0.2544], ["Sb", "4a", 0.2206, 0.3428, 0.7385], ["Sb", "4a", 0.3624, 0.3245, 0.1723], ["As", "4a", 0.1785, 0.1403, 0.4455]], "relaxed_in": "r²SCAN+rVV10", "starting_structure": "a calculated one from the Alexandria database"}, "ground_state": {"method": "r²SCAN+rVV10", "program": "dft", "energy_above_hull_meV_per_atom": 86, "band_gap_eV": 0.35, "band_gap_with_spin_orbit_eV": 0.32, "magnetic_order": "none"}, "run_times": {"this_property": ["HSE06 single point with band energies, 2 runs (10 atoms): 28 s (18 k-points, bands at 2 k-points) and 37 s (48 k-points, bands at 6 k-points) on 16 vCPUs.", "HSE06+SOC single point with band energies (10 atoms, 18 k-points, bands at 2 k-points): 76 s on 32 vCPUs (AMD EPYC).", "Together these used 58 vCPU-minutes."]}}